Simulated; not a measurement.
{"material": "amorphous Si₆₀La₃₀P₁₀ oxide", "family": "silicate glasses and oxynitrides", "design": {"base": "Si", "second": "P", "second_percent": 10, "third": "La", "third_percent": 30, "fourth": null, "fourth_percent": 0, "nitrogen": 0}, "nominal_atomic_percent": {"La": 10.34, "O": 65.52, "P": 3.45, "Si": 20.69}, "method": "One cell of this glass, which learned potentials quenched from the melt and DFT then relaxed. One cell's values scatter about the glass's. Springs kept the hot anions from pairing. So fast a quench leaves more disorder than a real glass has, and the composition may really crystallise or unmix. VASP then calculated the cells in r²SCAN+rVV10 at one k-point, without spin. A cell counts as relaxed if no force is over 0.15 eV/Å. A learned potential proposes how the ions follow a strain or a field, and directions in which it slides are pinned. That can leave one cell's modulus a fifth too high. The moduli are Voigt's averages, an upper bound. Neighbours are counted within 1.32 times the cation's usual distance to its three nearest anions, and their means are over the cations. The mean bond length averages each kind of bond's median. The formation energy is from the elements' crystals and molecules, whose runs had their own cutoff and k-meshes, with no correction. The electrons' responses are plain r²SCAN's. The spectrum is of independent electrons on a finer mesh, with the empty bands raised by HSE06's shift. Tauc's line is fitted where α is 30,000 to 200,000 per cm, and no gap is given where it ends well below the cells' lowest transitions. The index is at 633 nm, from ε∞ in a finite field, with that spectrum's dispersion.", "check_against_measurements": {"summary": "Against measurements on dense films and bulk glasses of oxides and oxynitrides, this method's mean error, and its root-mean-square error in a change, were: density 1% low and 5% (45 cases); Young's modulus 18% low and 21% (29 cases); index 1% high and 3% (34 cases); dielectric constant κ 3% low and 37% (76 cases); Tauc gap 13% low and 23% (31 cases, and 1 with no value). Over amorphous materials of all sorts, they were 1% high and 2% for 50 bond lengths, and 1% high and 13% for 53 coordination numbers. No formation energy or thermal conductivity was compared.", "properties": {"density": {"bar": "met", "least_change_taken_as_resolved": "12%"}, "Young's modulus": {"bar": "missed, with an error in a change of 21% (23% among films), against a bar of 11% and 64% for predicting no change", "least_change_taken_as_resolved": "26%"}, "refractive index": {"bar": "missed, with an error in a change of 4.1% among films, against a bar of 3.5% and 19% for predicting no change", "least_change_taken_as_resolved": "7%"}, "dielectric constant κ": {"bar": "missed, with an error in a change of 37% (45% among films), against a bar of 15% and 90% for predicting no change", "least_change_taken_as_resolved": "57%"}, "Tauc gap": {"bar": "missed, with an error in a change of 23%, against a bar of 9% and 39% for predicting no change", "least_change_taken_as_resolved": "26%"}, "mean bond length": {"bar": "missed, with an error in a change of 2.7% among films, against a bar of 2% and 22% for predicting no change", "least_change_taken_as_resolved": "4%"}, "mean coordination number": {"bar": "missed, with an error in a change of 13% (15% among films), against a bar of 10% and 69% for predicting no change", "least_change_taken_as_resolved": "17%"}}}, "known_limit": "In the comparison with measurements, five of nine films with much La or Zr had a calculated κ of 1.6 to 1.8 times the measured one, though two of LaLuO₃ had a third too little. So a rise in κ that comes from adding either may not be real.", "atoms_in_the_cell": {"La": 10, "O": 67, "P": 4, "Si": 21}, "density_g_per_cm3": 3.829, "youngs_modulus_gpa": 73.747, "mean_coordination": 5.0, "mean_bond_length_angstrom": 2.02, "formation_energy_ev_per_atom": -3.143, "bulk_modulus_gpa": 61.767, "shear_modulus_gpa": 28.342, "failures": [], "structure_from_the_learned_potential": {"cubic_cell_side_angstrom": 11.126, "positions_angstrom": {"La": [[6.136, 8.137, 3.053], [5.46, 0.06, 5.646], [3.412, 3.142, 5.627], [8.266, 3.004, 10.289], [5.658, 8.823, 9.368], [1.356, 8.994, 8.582], [4.833, 0.523, 1.402], [6.236, 3.92, 3.209], [9.196, 7.523, 10.681], [9.596, 1.184, 6.627]], "O": [[4.545, 8.227, 4.887], [8.539, 4.754, 5.773], [6.906, 5.367, 7.586], [1.294, 7.022, 4.252], [2.397, 5.153, 5.764], [5.018, 6.12, 2.671], [4.442, 4.413, 7.676], [10.569, 1.739, 3.321], [6.213, 0.142, 7.945], [10.15, 2.09, 0.797], [1.298, 10.474, 2.552], [5.006, 6.936, 7.048], [7.959, 9.1, 7.729], [6.751, 1.486, 10.36], [9.657, 5.172, 11.101], [2.662, 7.67, 6.513], [3.223, 4.448, 1.976], [10.211, 9.255, 9.173], [0.791, 4.565, 8.398], [5.892, 4.19, 9.792], [1.897, 9.177, 0.301], [10.116, 5.996, 4.378], [7.09, 4.575, 0.848], [9.054, 10.662, 2.91], [0.748, 4.365, 1.128], [0.646, 2.554, 10.017], [3.228, 0.779, 6.533], [3.638, 10.75, 3.435], [0.157, 2.579, 5.706], [0.432, 6.67, 6.84], [1.804, 9.765, 4.945], [1.476, 3.449, 3.549], [5.184, 2.527, 1.892], [4.636, 8.823, 0.944], [4.933, 10.876, 10.215], [5.172, 2.129, 4.794], [2.782, 6.985, 1.252], [0.628, 0.196, 0.098], [6.443, 10.849, 3.024], [1.814, 1.076, 4.214], [10.313, 8.498, 3.561], [8.523, 3.21, 7.94], [9.585, 4.063, 2.387], [8.728, 7.438, 6.038], [7.182, 9.219, 5.301], [10.506, 9.324, 1.128], [4.39, 9.282, 7.189], [9.477, 5.643, 8.169], [3.024, 3.838, 9.754], [1.831, 2.14, 1.273], [9.553, 9.886, 6.05], [7.841, 9.503, 10.169], [4.666, 5.74, 0.138], [10.808, 6.509, 1.986], [8.25, 8.315, 1.807], [8.074, 1.886, 2.506], [0.261, 6.963, 9.434], [0.763, 0.223, 7.181], [6.912, 6.711, 10.302], [2.507, 11.116, 8.86], [9.011, 0.459, 8.722], [3.397, 8.061, 9.819], [4.708, 2.082, 8.838], [5.351, 4.824, 5.345], [2.029, 2.348, 7.844], [7.466, 6.346, 3.912], [7.875, 0.918, 4.953]], "P": [[2.185, 10.684, 3.876], [4.17, 8.068, 6.322], [2.135, 0.742, 7.603], [8.379, 8.963, 6.206]], "Si": [[11.092, 5.951, 8.243], [5.482, 5.366, 6.811], [7.816, 0.457, 3.424], [9.439, 9.198, 2.39], [8.798, 10.024, 8.972], [0.654, 2.22, 4.273], [3.908, 5.863, 1.559], [10.98, 7.036, 3.535], [8.631, 6.171, 4.959], [5.701, 0.843, 9.292], [3.268, 8.24, 0.299], [6.211, 5.392, 10.918], [10.427, 5.054, 1.348], [8.378, 4.703, 7.38], [1.672, 6.527, 5.765], [4.529, 3.641, 9.112], [1.633, 3.381, 9.04], [1.879, 3.624, 1.986], [9.574, 2.451, 2.299], [0.823, 10.058, 1.076], [0.575, 1.771, 0.279]]}}, "structure_relaxed_by_dft": {"cubic_cell_side_angstrom": 11.124, "positions_angstrom": {"La": [[6.144, 8.107, 3.05], [5.451, 0.063, 5.597], [3.39, 3.152, 5.653], [8.24, 2.946, 10.322], [5.668, 8.707, 9.368], [1.353, 8.992, 8.62], [4.949, 0.486, 1.277], [6.199, 3.873, 3.217], [9.203, 7.5, 10.685], [9.614, 1.171, 6.632]], "O": [[4.566, 8.277, 4.896], [8.544, 4.751, 5.808], [6.897, 5.381, 7.613], [1.292, 7.035, 4.253], [2.44, 5.2, 5.774], [4.989, 6.1, 2.7], [4.428, 4.428, 7.719], [10.529, 1.759, 3.397], [6.261, 0.283, 7.812], [10.143, 2.07, 0.834], [1.233, 10.559, 2.53], [4.991, 6.937, 7.035], [7.925, 9.093, 7.735], [6.694, 1.434, 10.362], [9.632, 5.15, 11.092], [2.671, 7.73, 6.503], [3.224, 4.42, 1.945], [10.187, 9.226, 9.17], [0.785, 4.565, 8.393], [5.882, 4.157, 9.826], [1.951, 9.218, 0.333], [10.119, 5.989, 4.394], [7.087, 4.548, 0.886], [9.081, 10.677, 2.865], [0.745, 4.38, 1.101], [0.598, 2.562, 10.015], [3.227, 0.783, 6.549], [3.626, 10.813, 3.27], [0.218, 2.59, 5.749], [0.459, 6.699, 6.864], [1.882, 9.806, 4.86], [1.431, 3.493, 3.532], [5.178, 2.491, 1.85], [4.671, 8.783, 0.908], [4.951, 10.788, 10.067], [5.133, 2.144, 4.765], [2.771, 6.975, 1.256], [0.594, 0.183, 0.047], [6.464, 10.826, 3.014], [1.844, 1.129, 4.18], [10.297, 8.497, 3.572], [8.529, 3.233, 8.002], [9.596, 4.067, 2.4], [8.722, 7.434, 6.056], [7.183, 9.21, 5.296], [10.527, 9.286, 1.115], [4.441, 9.288, 7.209], [9.48, 5.68, 8.177], [3.003, 3.833, 9.794], [1.799, 2.135, 1.267], [9.538, 9.877, 6.078], [7.813, 9.496, 10.171], [4.685, 5.755, 0.157], [10.778, 6.509, 1.986], [8.245, 8.319, 1.809], [8.063, 1.89, 2.511], [0.277, 6.956, 9.467], [0.773, 0.214, 7.184], [6.932, 6.673, 10.308], [2.496, 11.116, 8.873], [9.016, 0.451, 8.733], [3.37, 8.02, 9.814], [4.662, 2.069, 8.865], [5.354, 4.79, 5.374], [2.023, 2.34, 7.875], [7.466, 6.331, 3.925], [7.895, 0.906, 4.945]], "P": [[2.204, 10.746, 3.792], [4.185, 8.096, 6.325], [2.136, 0.744, 7.614], [8.363, 8.953, 6.217]], "Si": [[11.1, 5.961, 8.257], [5.471, 5.36, 6.833], [7.837, 0.447, 3.413], [9.452, 9.194, 2.378], [8.78, 10.013, 8.976], [0.659, 2.251, 4.29], [3.896, 5.848, 1.567], [10.972, 7.034, 3.539], [8.632, 6.161, 4.978], [5.698, 0.825, 9.208], [3.273, 8.223, 0.299], [6.22, 5.363, 10.94], [10.416, 5.05, 1.339], [8.377, 4.72, 7.417], [1.688, 6.564, 5.771], [4.507, 3.632, 9.143], [1.614, 3.385, 9.06], [1.862, 3.625, 1.969], [9.569, 2.456, 2.331], [0.821, 10.07, 1.059], [0.551, 1.756, 0.27]]}}, "run_times": ["melt and quench on the learned potential PET-MAD-S 1.6 (with VASP's single points, to correct its pressure), 6 runs (101 to 102 atoms): 3,888 to 6,560 s each on 4 vCPUs (AMD EPYC, Intel Xeon).", "r²SCAN+rVV10 relaxation in VASP, 6 runs (101 to 102 atoms): 327 to 7,518 s each on 16 vCPUs (AMD EPYC, Intel Xeon).", "r²SCAN response to a field in VASP, 4 runs (101 to 102 atoms): 1,160 to 4,040 s each on 16 vCPUs (AMD EPYC, Intel Xeon).", "r²SCAN response to a field in VASP (again, by damped steps, as the Born charges had missed their sum rule), 2 runs (101 to 102 atoms): 2,449 to 3,713 s each on 16 vCPUs (AMD EPYC).", "r²SCAN+rVV10 force constants in VASP, 4 runs (101 to 102 atoms): 761 to 1,357 s each on 16 vCPUs (AMD EPYC).", "r²SCAN+rVV10 elastic constants in VASP, 6 runs (101 to 102 atoms): 1,051 to 1,710 s each on 16 vCPUs (AMD EPYC, Intel Xeon).", "HSE06 levels in VASP, 4 runs (101 to 102 atoms): 239 to 357 s each on 16 vCPUs (AMD EPYC).", "r²SCAN optical spectrum in VASP, 4 runs (101 to 102 atoms): 997 to 1,243 s each on 16 vCPUs (AMD EPYC)."]}